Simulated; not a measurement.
{"material": "amorphous SiO₂/largely crystalline HfO₂ with an oxide layer of 75% Ac and 25% Gd", "family": "dipole layers between amorphous silica and largely crystalline hafnia", "design": {"dopant": "Gd", "codopant": "Ac", "share": 75}, "added_cations_1e14_per_cm2": {"Ac": 5.44, "Gd": 1.81}, "method": "Learned potentials made this structure. NEP89 quenched the two films, and PET-MAD relaxed them, and then, with every mass set to 25 u, melted the middle of the stack at 5000 K, held it at 3200 K for 4.5 ps, cooled it to 1400 K in 9 ps and then to 100 K, and relaxed it. r²SCAN in VASP at 420 eV (PAW, Γ point, dipole correction) then relaxed it for up to 12 steps, towards 0.12 eV/Å. Atoms tagged 0 stayed where the potentials put them, and those tagged 2 moved as one body. A threshold shift is the vacuum step of a blank, which is the same stack with a layer of HfO₂, less this stack's. The learned potential is poor for open 4f shells, so it melted Y in place of Gd, and only the DFT relaxation tells the two apart. There Gd is trivalent, with its 4f electrons held in the core, so their levels are left out of the gap. Our DFT code has no PAW file of Eu, Gd or Yb with 4f in the core, so VASP calculated these cells. The undoped ones are our DFT code's.", "check_against_measurements": "This method missed its check: for six elements, differences between mean shifts were 0.32 V off, where 0.25 was allowed and predicting no change gives 0.44. That supports a large change's direction, and not its size. The other quantities are unchecked. No measured shift was compared for Ac. Measured with Gd alone, in other stacks: about −0.35 V from a cap of unknown dose, though +0.11 V without the gate's silicon overlayer (Caraveo-Frescas et al., Applied Physics Letters, 2012).", "limits": "There is no silicon channel, gate metal or fixed charge, and the layer was put at the interface by hand. The potentials have no explicit long-range electrostatics. PET-MAD's energies favour large dipoles more than r²SCAN's do, so it probably exaggerates differences between layers. The slab's free faces can set its gap. The melt's height is fixed by an assumed volume for each oxide, which the added thickness mostly repeats.", "note": "This is one small glass. Its step scatters from glass to glass by 0.6 to 1.2 V, depending on the layer, so only the mean of many is a prediction. A state's shares are of its weight inside VASP's PAW spheres, and another division would give other shares.", "zero_of_the_shifts": "The blank only adds HfO₂ to HfO₂, which should shift nothing, yet its vacuum step lies 0.26 ± 0.05 V from that of the stack with no layer, for an unknown cause. So the zero of these shifts is unsure by about that much, and those from the blank were mostly more negative than the measured ones.", "threshold_shift_of_all_cells_V": {"mean": -0.62, "standard_error": 0.065, "cells": 128, "mean_from_the_stack_with_no_layer": -0.355}, "r2SCAN": {"vacuum_step_hafnia_less_silica_eV": -1.193, "slab_gap_eV": 4.416, "highest_filled_state_shares": {"O": 0.95, "Si": 0.01, "Hf": 0.02, "Ac": 0.02, "Gd": 0.01}, "lowest_empty_state_shares": {"O": 0.15, "Si": 0.0, "Hf": 0.85, "Ac": 0.0, "Gd": 0.0}, "threshold_shift_V": -0.497, "largest_force_left_eV_per_angstrom": 0.399, "dopants": {"Ac": {"effective_coordination_number": 5.79, "oxygen_bond_angstrom": 2.515, "share_of_its_oxygens_on_Si": 0.42, "share_of_its_oxygens_on_Hf": 0.65}, "Gd": {"effective_coordination_number": 5.37, "oxygen_bond_angstrom": 2.313, "share_of_its_oxygens_on_Si": 0.64, "share_of_its_oxygens_on_Hf": 0.45}}, "Si_O_Si_bridges": 41, "oxygens_on_one_Si": 14, "O_O_bonds": 0}, "structure_from_the_learned_potentials": {"cell_angstrom": [10.5, 10.5, 30.0], "elements": "O O O O O O O O O Si O O Si Si O Si Si Si O O O O O O O Si O O O O O Si O O O O O O O O O O Si Si Si O Si O O O Si O O O Si Si O O Si Si Si O Si O Si Si O O Si O Si Si O Hf O O O O O O O Hf Hf O O O Hf Hf O Hf O O O Hf Hf O Hf O O O Hf O O O O O O Hf O O O O Hf O O Hf O Hf Hf O O O O Hf O Hf O O O O O Hf O Hf Hf O Hf Hf O Hf O Hf O O O O Ac Ac O O O O Ac Gd O Gd O O O O Ac O Ac Ac", "tags": "10010001001010111010110111011000110111100011001000000010111011111011000022212112122111212112221111111212121121222111112212211211122222122122212211111111111111111111", "positions_angstrom": [[2.638, 2.444, 10.447], [7.977, 2.748, 7.01], [0.426, 9.484, 7.592], [4.024, 9.179, 20.662], [2.584, 2.646, 5.882], [4.185, 0.449, 6.343], [9.515, 9.741, 5.405], [1.666, 5.67, 10.031], [2.039, 4.202, 7.908], [7.746, 1.691, 8.205], [4.276, 1.213, 15.661], [6.371, 1.012, 7.748], [2.608, 1.054, 9.615], [0.568, 9.525, 5.966], [6.025, 3.378, 16.201], [5.28, 5.022, 9.821], [1.938, 5.607, 11.601], [9.56, 9.828, 8.38], [6.329, 9.627, 10.678], [1.297, 8.131, 5.468], [8.717, 6.106, 10.296], [4.044, 0.398, 9.896], [8.597, 4.931, 5.768], [8.575, 5.709, 12.951], [7.386, 2.089, 9.725], [3.613, 3.128, 11.542], [0.085, 3.268, 6.38], [0.461, 5.996, 12.142], [5.461, 6.19, 10.95], [8.351, 9.051, 7.624], [9.152, 0.88, 8.21], [5.559, 10.349, 7.001], [4.206, 2.37, 12.819], [9.438, 7.98, 12.155], [2.138, 6.81, 7.644], [1.426, 0.226, 10.357], [9.686, 9.629, 9.998], [7.333, 1.231, 12.417], [2.616, 4.284, 12.177], [9.245, 4.48, 8.352], [2.243, 1.184, 8.034], [7.773, 6.522, 7.719], [9.392, 6.45, 11.742], [4.495, 7.345, 11.605], [9.147, 3.828, 6.844], [1.614, 5.299, 5.585], [7.508, 3.974, 15.936], [8.038, 7.598, 5.383], [1.598, 0.23, 5.632], [6.657, 4.666, 8.979], [1.607, 3.85, 6.39], [4.051, 5.562, 8.902], [10.165, 6.702, 6.748], [6.602, 9.758, 5.862], [8.037, 2.036, 11.188], [1.216, 6.734, 6.309], [5.404, 9.522, 16.93], [3.794, 5.623, 16.465], [4.994, 9.568, 9.821], [2.69, 1.112, 6.465], [8.522, 4.108, 13.077], [5.209, 7.95, 12.868], [10.426, 0.246, 10.978], [4.036, 8.372, 10.435], [4.64, 10.115, 15.584], [8.066, 5.465, 8.9], [4.846, 3.719, 10.664], [9.595, 1.628, 10.945], [8.619, 6.443, 6.346], [5.19, 9.317, 8.233], [2.451, 5.576, 8.656], [8.099, 9.102, 6.012], [5.458, 3.96, 22.8], [3.988, 7.461, 24.187], [2.692, 2.214, 24.562], [0.228, 5.803, 17.258], [5.135, 9.21, 24.613], [1.56, 5.657, 20.947], [7.795, 5.497, 16.383], [7.988, 3.962, 22.61], [9.46, 0.443, 19.111], [6.574, 5.71, 23.091], [1.324, 2.213, 23.088], [6.832, 7.886, 18.744], [0.443, 7.486, 15.097], [8.015, 8.171, 15.366], [1.325, 9.212, 23.085], [0.397, 5.51, 19.216], [10.386, 2.21, 24.614], [2.866, 0.453, 20.477], [0.036, 10.396, 12.548], [2.693, 9.215, 24.56], [2.692, 5.716, 24.561], [3.988, 0.46, 24.19], [5.599, 2.15, 19.37], [6.805, 0.426, 18.864], [3.055, 3.916, 20.432], [1.616, 0.085, 18.797], [4.044, 5.701, 20.282], [9.054, 6.115, 19.815], [5.291, 9.314, 19.044], [2.738, 7.462, 22.603], [4.252, 0.613, 18.935], [5.133, 5.71, 24.613], [7.163, 2.169, 20.897], [7.942, 5.713, 24.567], [8.823, 3.072, 16.364], [8.039, 0.259, 20.496], [0.208, 3.963, 22.801], [1.362, 7.451, 19.066], [0.209, 7.463, 22.8], [10.386, 9.212, 24.613], [9.239, 7.462, 24.193], [9.611, 8.488, 17.613], [6.658, 9.285, 20.918], [8.042, 4.166, 20.478], [4.301, 2.274, 20.878], [9.358, 7.002, 16.236], [3.987, 3.96, 24.191], [7.988, 0.462, 22.608], [6.798, 5.753, 20.962], [7.944, 2.214, 24.568], [7.99, 7.461, 22.609], [9.945, 2.079, 15.043], [1.68, 2.169, 20.787], [6.575, 2.212, 23.093], [3.352, 9.188, 15.211], [4.011, 7.75, 18.591], [1.495, 9.252, 20.967], [2.738, 0.462, 22.604], [5.46, 0.462, 22.801], [9.241, 0.461, 24.191], [0.209, 0.462, 22.797], [1.323, 5.714, 23.087], [2.949, 7.412, 20.453], [5.135, 2.211, 24.617], [6.576, 9.212, 23.09], [0.214, 9.22, 19.293], [5.462, 7.461, 22.8], [9.238, 3.961, 24.194], [7.944, 9.214, 24.566], [7.801, 7.501, 20.485], [2.735, 3.962, 22.606], [10.385, 5.712, 24.615], [5.963, 10.272, 14.571], [7.992, 3.599, 11.659], [0.386, 2.158, 18.398], [2.424, 7.445, 16.696], [9.828, 3.75, 19.775], [9.211, 8.977, 20.631], [2.94, 6.817, 12.088], [6.912, 3.762, 18.928], [1.188, 8.534, 13.187], [5.859, 1.93, 14.038], [4.288, 3.483, 18.605], [7.77, 9.763, 16.709], [1.846, 4.108, 18.747], [1.108, 2.239, 16.026], [9.875, 3.377, 13.536], [7.425, 3.747, 14.248], [5.559, 5.733, 18.144], [8.963, 0.457, 15.375], [7.267, 9.13, 12.777], [3.345, 3.308, 16.393]]}, "structure_after_r2SCAN": {"cell_angstrom": [10.5, 10.5, 30.0], "elements": "O O O O O O O O O Si O O Si Si O Si Si Si O O O O O O O Si O O O O O Si O O O O O O O O O O Si Si Si O Si O O O Si O O O Si Si O O Si Si Si O Si O Si Si O O Si O Si Si O Hf O O O O O O O Hf Hf O O O Hf Hf O Hf O O O Hf Hf O Hf O O O Hf O O O O O O Hf O O O O Hf O O Hf O Hf Hf O O O O Hf O Hf O O O O O Hf O Hf Hf O Hf Hf O Hf O Hf O O O O Ac Ac O O O O Ac Gd O Gd O O O O Ac O Ac Ac", "tags": "10010001001010111010110111011000110111100011001000000010111011111011000022212112122111212112221111111212121121222111112212211211122222122122212211111111111111111111", "positions_angstrom": [[2.597, 2.496, 10.375], [7.977, 2.748, 7.01], [0.426, 9.484, 7.592], [3.463, 8.732, 20.2], [2.584, 2.646, 5.882], [4.185, 0.449, 6.343], [9.515, 9.741, 5.405], [1.636, 5.656, 10.007], [2.039, 4.202, 7.908], [7.746, 1.691, 8.205], [3.95, 0.996, 15.484], [6.371, 1.012, 7.748], [2.59, 1.073, 9.619], [0.568, 9.525, 5.966], [5.849, 3.091, 15.851], [5.28, 5.015, 9.827], [1.9, 5.611, 11.579], [9.56, 9.828, 8.38], [6.32, 9.732, 10.647], [1.297, 8.131, 5.468], [8.719, 6.144, 10.259], [4.004, 0.399, 9.911], [8.597, 4.931, 5.768], [8.554, 5.815, 12.934], [7.344, 2.096, 9.699], [3.538, 3.138, 11.527], [0.085, 3.268, 6.38], [0.436, 6.021, 12.105], [5.479, 6.201, 10.918], [8.351, 9.051, 7.624], [9.152, 0.88, 8.21], [5.559, 10.349, 7.001], [4.026, 2.304, 12.799], [9.465, 8.066, 11.996], [2.138, 6.81, 7.644], [1.42, 0.266, 10.448], [9.677, 9.735, 10.008], [7.579, 1.38, 12.424], [2.522, 4.268, 12.177], [9.245, 4.48, 8.352], [2.243, 1.184, 8.034], [7.773, 6.522, 7.719], [9.397, 6.514, 11.7], [4.498, 7.339, 11.58], [9.147, 3.828, 6.844], [1.614, 5.299, 5.585], [7.347, 3.704, 15.608], [8.038, 7.598, 5.383], [1.598, 0.23, 5.632], [6.657, 4.666, 8.979], [1.607, 3.85, 6.39], [4.051, 5.562, 8.902], [10.165, 6.702, 6.748], [6.602, 9.758, 5.862], [8.083, 2.203, 11.106], [1.216, 6.734, 6.309], [4.803, 9.042, 16.544], [3.338, 5.265, 15.956], [4.983, 9.589, 9.821], [2.69, 1.112, 6.465], [8.375, 4.202, 12.936], [5.19, 7.938, 12.842], [10.367, 0.424, 10.93], [4.041, 8.373, 10.407], [4.251, 9.906, 15.262], [8.066, 5.465, 8.9], [4.805, 3.738, 10.704], [9.65, 1.847, 10.768], [8.619, 6.443, 6.346], [5.19, 9.317, 8.233], [2.451, 5.576, 8.656], [8.099, 9.102, 6.012], [4.933, 3.522, 22.253], [3.464, 7.023, 23.64], [2.168, 1.776, 24.015], [-0.054, 5.519, 16.677], [4.61, 8.772, 24.066], [1.004, 5.194, 20.392], [7.639, 5.178, 16.177], [7.463, 3.524, 22.063], [8.947, 0.022, 18.625], [6.05, 5.272, 22.543], [0.799, 1.775, 22.54], [6.359, 7.486, 18.245], [0.178, 7.491, 14.693], [7.594, 7.795, 14.956], [0.8, 8.774, 22.538], [-0.087, 5.078, 18.626], [9.861, 1.772, 24.067], [2.301, 0.012, 19.944], [-0.169, 10.683, 12.558], [2.169, 8.777, 24.012], [2.167, 5.278, 24.014], [3.463, 0.022, 23.643], [5.044, 1.736, 18.823], [6.278, 0.0, 18.364], [2.498, 3.446, 19.856], [1.099, -0.362, 18.263], [3.494, 5.204, 19.81], [8.61, 5.687, 19.346], [4.78, 8.862, 18.646], [2.214, 7.024, 22.055], [3.749, 0.137, 18.509], [4.608, 5.272, 24.065], [6.622, 1.728, 20.386], [7.418, 5.275, 24.019], [8.535, 2.605, 15.794], [7.511, -0.158, 19.968], [-0.317, 3.525, 22.253], [0.886, 7.045, 18.593], [-0.316, 7.025, 22.252], [9.862, 8.774, 24.066], [8.714, 7.024, 23.645], [9.181, 8.095, 17.153], [6.138, 8.846, 20.41], [7.567, 3.738, 19.945], [3.779, 1.89, 20.334], [9.091, 6.738, 15.686], [3.462, 3.522, 23.643], [7.464, 0.024, 22.061], [6.317, 5.324, 20.423], [7.42, 1.776, 24.02], [7.465, 7.023, 22.061], [9.533, 1.498, 14.194], [1.15, 1.725, 20.297], [6.051, 1.774, 22.545], [2.943, 9.12, 14.665], [3.581, 7.253, 18.208], [0.953, 8.855, 20.467], [2.213, 0.024, 22.057], [4.935, 0.024, 22.253], [8.716, 0.023, 23.644], [-0.315, 0.024, 22.249], [0.799, 5.276, 22.539], [2.45, 6.929, 19.949], [4.61, 1.773, 24.07], [6.051, 8.774, 22.543], [-0.288, 8.805, 18.812], [4.937, 7.023, 22.252], [8.713, 3.523, 23.647], [7.419, 8.776, 24.018], [7.332, 7.061, 19.942], [2.211, 3.524, 22.059], [9.861, 5.274, 24.068], [5.68, 10.1, 14.441], [7.96, 3.788, 11.437], [-0.22, 1.702, 17.658], [2.077, 7.192, 16.281], [9.282, 3.332, 19.086], [8.682, 8.561, 20.117], [2.941, 6.793, 12.017], [6.403, 3.311, 18.465], [1.242, 8.659, 12.953], [5.754, 1.795, 13.973], [3.759, 3.049, 18.023], [7.234, 9.364, 16.343], [1.289, 3.615, 18.172], [0.615, 1.548, 15.274], [9.671, 3.383, 13.38], [7.145, 3.825, 13.93], [5.127, 5.254, 17.613], [8.354, 0.079, 14.874], [7.295, 9.092, 12.748], [2.682, 3.01, 15.743]]}, "run_times": ["melt and quench of 2 cells with the learned potential PET-MAD, 64 runs (164 atoms): 2,941 to 5,178 s each on 4 vCPUs (AMD EPYC, Intel Xeon).", "r²SCAN relaxation in VASP, 128 runs (164 atoms): 1,108 to 4,688 s each on 16 vCPUs (AMD EPYC, Intel Xeon).", "HSE06 single point in VASP, 4 runs (164 atoms): 1,620 to 2,258 s each on 16 vCPUs (AMD EPYC, Intel Xeon)."]}